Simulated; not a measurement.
{"title": "Infrared bands before and after a step. NH₃(g) → NH₂* + H*, at two bonded surface atoms (bare Si and bare Si) on otherwise H-covered Si(110)", "sort": "dissociative adsorption", "process": "epitaxy on Si from the vapour, or its doping, pretreatment or contamination", "equation": "NH₃(g) → NH₂* + H*", "surface": "H-covered Si(110): unreconstructed. Each dangling bond bears H, except at the reacting site. The site is two bonded surface atoms (Si and Si), which are bare. What it costs to uncover a site isn't counted. In the equation, * marks a group on the surface.", "molecules": ["ammonia"], "series": [{"series": "dissociative adsorption, as the reaction changes (crystal: Si; face: (110); cover of the other sites: H; at two bonded surface atoms (bare Si and bare Si))", "what_changes": "the reaction", "here": "NH₃(g) → NH₂* + H*"}, {"series": "dissociative adsorption, as the face changes (reaction: NH₃(g) → NH₂* + H*; crystal: Si; cover of the other sites: H)", "what_changes": "the face", "here": "(110), at two bonded surface atoms (bare Si and bare Si)"}, {"series": "dissociative adsorption, as the crystal changes (reaction: NH₃(g) → NH₂* + H*; face: (110); cover of the other sites: H; site: two bonded surface atoms)", "what_changes": "the crystal", "here": "Si, at two bonded surface atoms (bare Si and bare Si)"}, {"series": "dissociative adsorption, as the site changes (reaction: NH₃(g) → NH₂* + H*; crystal: Si; face: (110); cover of the other sites: H)", "what_changes": "the site", "here": "at two bonded surface atoms (bare Si and bare Si)"}], "method": {"structures": "The slab has 5 atomic layers, and was built at the bulk's r²SCAN+rVV10 lattice constants. Its lowest layer is held, as is the underside's ending of H. The top's reconstruction and cover were chosen, and weren't tested against others. A learned potential (or in a few steps a rule) proposed the step's product, and r²SCAN+rVV10 in our DFT code relaxed it and the surface before the step. Lower forms may exist. The periodic cell is 11.53 by 10.87 Å at 90°, with about 10 Å of vacuum along z. For this record each method relaxed all but the 24 held atoms again, in that same cell, by our quasi-Newton optimiser on VASP's forces, to 0.015 eV/Å unless a doubt says otherwise.", "dft": "Plane-wave PAW DFT in VASP 6.6.1, with a cutoff of 520 eV, a 2×2 mesh of k-points shifted from Γ by 0.5 and 0.5 of a step, Gaussian smearing of 0.02 eV, a dipole correction, and no spin unless a note says so. A value is r²SCAN+rVV10's unless it names another method.", "vibrations": "Each method's force constants are from central differences of its forces, at ±0.03 Å, or ±0.015 Å for an H on C, N, O, F or another H. Only the atoms whose positions are listed move: the added and the reacting groups, some other groups whose bond to H the step stretches, shortens or turns, and some of the atoms that hold them. The others are held in place, and atoms that a translation of the slab relates share their constants.", "bands": "A band gathers nearby modes with one assignment, and gives their summed intensity and their mean wavenumber, weighted by the intensities of r²SCAN+rVV10's modes. Another method's modes, and those with every moving H replaced by D, are matched by overlap, and left out where that is poor. Modes under 300 cm⁻¹ aren't given, nor the slab's own, nor most that are dark because like groups move out of phase. A band's coupling is the kinetic energy that the held neighbours would have as free masses, as a share of its own. It's stated from 4%, where the band is less sure, and the band is left out from 8%, or from 30% for a ligand's own motion. Some that are given still lie among the slab's own phonons, and would mix with them.", "assignments": "Our code makes the assignments, by each bond's share of the potential energy and the bends' kinetic energies. Shares are rough for bends, and for bonds in a ring or a bridge, so a name with a share under half is unsure too. “On” lists a group's bonded neighbours, and a dash says nothing of a bond's order. Symmetric and antisymmetric compare a bridge's bonds to like atoms, and otherwise the like bonds of the atom that is named first. A force constant is the Cartesian one between the bond's two atoms, along the bond, and not a valence one.", "intensities": "An intensity is the usual double-harmonic one, per mole of cells, for only the named directions of the field. The normal one is from the slope of the whole cell's dipole, so it includes the slab's screening, and is that for a field in the vacuum. That slope is found from the forces in fields of ±0.1 V/Å. The in-plane one sums both directions, from PBEsol's Born charges by perturbation theory, with no dipole correction. These are rough on so few k-points, and what their sum misses zero by is taken off the slab's own heavy atoms. ", "anharmonicity": "“With anharmonicity” is an estimate for stretches of H, which takes each bond as a Morse oscillator whose exponent is from DFT's forces at ±0.06 Å, with one exponent for all of a carbon's H. It's rough for hydrogen-bonded groups."}, "known_errors": ["Against 31 measured bands of groups on semiconductors, r²SCAN+rVV10's wavenumbers (with anharmonicity for stretches of H, and otherwise harmonic) are a median 0.6% off, or 12 cm⁻¹, with 12 too high. 30 are within 6%, and the worst is 7% off. Of 23 differences of 20 cm⁻¹ or more between like bands, 23 have the right sign, and their median error is 30%. That passed our marks, which were a median of 2.5%, nine in ten within 6%, four signs in five, and differences to 50%.", "Intensities weren't checked on surfaces. In 21 measured bands of 8 small gases, r²SCAN+rVV10's are a median 18% off, and lie between 0.7 and 1.6 times the measured ones, which are themselves unsure by 10 to 20%.", "On 10 structures, letting one more shell of atoms move moved the bands above 1200 cm⁻¹ by a median of under 0.1% (at most 0.9%), and moved or split the lower ones by a median 0.7% (at most 7.4%). The former's intensities of over 10 km/mol changed by a median of under 1% (at most 87%).", "On 10 structures, a cutoff of 800 eV with finer grids (or on a metal a finer k-mesh and semicore shells) moved the bands above 1200 cm⁻¹ by a median 0.4% (at most 0.9%), and moved or split the lower ones by a median 0.2% (at most 2.1%). The former's intensities of over 10 km/mol changed by a median 3% (at most 25%).", "Wavenumbers are unscaled, and are for this one structure at rest, with its periodic images moving in phase. Overtones, Fermi resonances, line widths, temperature, other conformers and sites, and coupling to groups that are held are all left out."], "after_the_step": {"moving_atoms": "Si₂NH₃", "modes_given": "9 of 18", "bands": [{"assignment": "antisymmetric N–H stretch of NH₂ on Si", "at": "N83", "modes": 1, "harmonic_per_cm": {"r²SCAN+rVV10": 3592, "rev-vdW-DF2": 3477, "PBEsol": 3485}, "with_anharmonicity_per_cm": 3432, "harmonic_with_D_per_cm": 2648, "normal_intensity_km_per_mol": {"r²SCAN+rVV10": 0.0, "rev-vdW-DF2": 0.0, "PBEsol": 0.0}, "in_plane_intensity_km_per_mol": {"PBEsol": 78}, "bond_Å": {"r²SCAN+rVV10": 1.011, "rev-vdW-DF2": 1.021, "PBEsol": 1.023}, "force_constant_eV_per_Å2": 41.8}, {"assignment": "symmetric N–H stretch of NH₂ on Si", "at": "N83", "modes": 1, "harmonic_per_cm": {"r²SCAN+rVV10": 3501, "rev-vdW-DF2": 3390, "PBEsol": 3394}, "with_anharmonicity_per_cm": 3342, "harmonic_with_D_per_cm": 2530, "normal_intensity_km_per_mol": {"r²SCAN+rVV10": 1.3, "rev-vdW-DF2": 1.0, "PBEsol": 0.7}, "in_plane_intensity_km_per_mol": {"PBEsol": 52}, "bond_Å": {"r²SCAN+rVV10": 1.011, "rev-vdW-DF2": 1.021, "PBEsol": 1.023}, "force_constant_eV_per_Å2": 41.8}, {"assignment": "Si–H stretch of SiH on three Si", "at": "Si2", "modes": 1, "harmonic_per_cm": {"r²SCAN+rVV10": 2145, "rev-vdW-DF2": 2071, "PBEsol": 2081}, "with_anharmonicity_per_cm": 2065, "harmonic_with_D_per_cm": 1542, "bond_Å": {"r²SCAN+rVV10": 1.495, "rev-vdW-DF2": 1.508, "PBEsol": 1.509}, "force_constant_eV_per_Å2": 15.8}, {"assignment": "scissor of NH₂ on Si", "at": "N83", "modes": 1, "harmonic_per_cm": {"r²SCAN+rVV10": 1564, "rev-vdW-DF2": 1522, "PBEsol": 1496}, "harmonic_with_D_per_cm": 1164}, {"assignment": "rock of NH₂ on Si", "at": "N83", "modes": 1, "harmonic_per_cm": {"r²SCAN+rVV10": 838, "rev-vdW-DF2": 819, "PBEsol": 816}, "harmonic_with_D_per_cm": 647, "normal_intensity_km_per_mol": {"r²SCAN+rVV10": 0.0, "rev-vdW-DF2": 0.0, "PBEsol": 0.0}}, {"assignment": "Si–N stretch of NH₂ on Si", "at": "N83", "modes": 1, "harmonic_per_cm": {"r²SCAN+rVV10": 823, "rev-vdW-DF2": 796, "PBEsol": 807}, "harmonic_with_D_per_cm": 781, "bond_Å": {"r²SCAN+rVV10": 1.73, "rev-vdW-DF2": 1.743, "PBEsol": 1.738}, "force_constant_eV_per_Å2": 21.3}, {"assignment": "bend of SiH on three Si", "at": "Si2", "modes": 2, "harmonic_per_cm": {"r²SCAN+rVV10": 626, "rev-vdW-DF2": 605, "PBEsol": 590}, "range_per_cm": [618, 631], "harmonic_with_D_per_cm": 477, "normal_intensity_km_per_mol": {"r²SCAN+rVV10": 1.6, "rev-vdW-DF2": 1.7, "PBEsol": 1.1}}, {"assignment": "wag of NH₂ on Si", "at": "N83", "share_percent": 79, "mixed_with": "motion of the slab's own bonds (16%)", "modes": 1, "harmonic_per_cm": {"r²SCAN+rVV10": 434, "rev-vdW-DF2": 432, "PBEsol": 444}}], "agreement": "rev-vdW-DF2's wavenumbers lie a mean 2.7% below r²SCAN+rVV10's, and it agrees on the order of 3 of 3 pairs of bands 20 to 200 cm⁻¹ apart. PBEsol's wavenumbers lie a mean 2.7% below r²SCAN+rVV10's, and it agrees on the order of 3 of 3 pairs of bands 20 to 200 cm⁻¹ apart.", "positions_Å": "Si2 3.85 1.36 13.63; Si5 5.77 2.70 13.68; N83 5.77 3.58 15.17; H84 3.82 0.47 14.83; H85 4.96 4.12 15.42; H86 6.61 4.07 15.45"}, "difference_spectrum": {"about": "r²SCAN+rVV10's harmonic spectrum of the moving groups alone, after the step less before, for a field along the normal, with Gaussian lines 20 cm⁻¹ wide at half height. These are its largest peaks above 950 cm⁻¹ that come from the bands given, each as the km/mol of one line of the same height. A band that only shifts makes a loss beside a gain, though one of the two can be too low or too weak to be listed. Gases aren't included. Nor are any groups that were held, whose intensities can change by as much or more, as an adsorbate screens or turns them.", "peaks": [{"per_cm": 3501, "gain": 1.3, "mostly": "symmetric N–H stretch of NH₂ on Si"}, {"per_cm": 2145, "mostly": "Si–H stretch of SiH on three Si"}, {"per_cm": 1564, "mostly": "scissor of NH₂ on Si"}]}, "notes": ["No bands were calculated before the step, where the reacting site has only bare atoms."], "run_times": ["r²SCAN+rVV10 relaxation in VASP, after a rough warm-up in PBEsol (86 atoms): 350 s on 32 vCPUs (AMD EPYC).", "r²SCAN+rVV10 force constants and dipole derivatives by finite differences in VASP, after a rough warm-up in PBEsol, 2 runs (86 atoms): 2,310 to 4,245 s each on 32 vCPUs (AMD EPYC, Intel Xeon).", "r²SCAN+rVV10 forces in two fields along the normal in VASP, after a rough warm-up in PBEsol (86 atoms): 473 s on 32 vCPUs (AMD EPYC).", "rev-vdW-DF2 relaxation in VASP, after a rough warm-up in PBEsol (86 atoms): 603 s on 16 vCPUs (AMD EPYC).", "rev-vdW-DF2 force constants and dipole derivatives by finite differences in VASP, after a rough warm-up in PBEsol (86 atoms): 5,436 s on 16 vCPUs (AMD EPYC).", "rev-vdW-DF2 forces in two fields along the normal in VASP, after a rough warm-up in PBEsol (86 atoms): 574 s on 16 vCPUs (Intel Xeon).", "PBEsol relaxation in VASP, after a rough warm-up in PBEsol (86 atoms): 378 s on 16 vCPUs (AMD EPYC).", "PBEsol force constants and dipole derivatives by finite differences in VASP, after a rough warm-up in PBEsol (86 atoms): 2,867 s on 16 vCPUs (AMD EPYC).", "PBEsol Born charges by perturbation theory in VASP, after a rough warm-up in PBEsol (86 atoms): 1,213 s on 16 vCPUs (AMD EPYC).", "PBEsol forces in two fields along the normal in VASP, after a rough warm-up in PBEsol (86 atoms): 341 s on 16 vCPUs (AMD EPYC)."]}